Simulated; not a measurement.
{"formula": "SiC", "space_group": "P6_3mc", "property": "a dopant's or impurity's charge states, levels and formation energy", "of": {"defect": "Ca on Si's site", "site": ["Si", "2a", 0, 0, 0]}, "series": ["Guests on Si's site in SiC (P6_3mc)", "Ca on Si's site in different crystals"], "results": {"r²SCAN": {"method": {"name": "r²SCAN supercell at one k-point, searched from several starting structures in PBEsol, corrected for its size, and set against HSE06's band edges, with the energies of the states that are stable or nearly so from a larger supercell of 184 atoms", "program": "VASP 6.6.1 for the supercells and the alignment of the band edges, and our DFT code for the host's permittivities, gap in HSE06 and competing phases, with our own scripts for the search, the relaxations and the size correction", "known_error": "As it's run here, against 16 measured levels of s and p elements on a site (12 in Si or Ge), this method was 0.09 eV off on average, or 7% of the gap (34% at worst), where guessing mid-gap is 31% off. That passed our mark. It gave no value for 2 more. The tests of the method as it's run here weren't blind: the calculation, and our rules for which values count, were refined after results on those cases had been seen, though nothing was fitted to them. Formation energies were checked only for 8 interstitial 3d metals in Si, and were 0.43 eV (16%) from measured ones on average, and mostly too low.", "formation_energies": "They are VASP's, all lowered by 0.08 eV, which is our DFT code's difference from it on single points at a charge of −1, each with its own elements. That is because VASP's PAW files here are lighter."}, "values": {"host_band_gap_in_HSE06_eV": 3.14, "stable_charges": [1, 0, -1, -2], "transition_levels": [{"charges": "+1/0", "above_valence_band_eV": 0.77, "below_conduction_band_eV": 2.37}, {"charges": "0/-1", "above_valence_band_eV": 1.28, "below_conduction_band_eV": 1.86}, {"charges": "-1/-2", "above_valence_band_eV": 1.74, "below_conduction_band_eV": 1.4}], "formation_energy_with_fermi_level_at_valence_band_top_eV": {"+1": 5.07, "0": 5.84, "-1": 7.12, "-2": 8.86}, "formation_energy_with_fermi_level_in_mid_gap_eV": 5.55, "growth_for_these_energies": {"favours_the_defect": "most", "chemical_potentials_from_elements_at_0_K_eV": {"Ca": -0.63, "Si": -0.56}, "in_equilibrium_with": ["solid Ca₂C₃ from our own calculations", "solid CaSi from the Materials Project"]}, "unpaired_electrons": {"+1": 3, "0": 2, "-1": 1, "-2": 0}, "capture_of_a_carrier": {"charge_before": -2, "captures": "hole", "zero_phonon_line_eV": 1.74, "relaxation_energy_eV": 0.28, "mean_phonon_energy_meV": 66, "huang_rhys_factor": 4.3, "classical_barrier_to_nonradiative_capture_eV": 1.86, "emission_peak_if_radiative_eV": 1.45, "emission_width_at_300_K_eV": 0.35}}, "bader_charges": {"method": "Bader's partition of r²SCAN's density in our DFT code, on VASP's structures and spins, in units of e. They are usually much smaller than formal charges.", "by_the_cell's_charge": {"+1": {"guest": 1.38, "atom_that_it_replaces": 2.9, "nearest_neighbours": [{"element": "C", "count": 4, "mean_charge": -2.48, "in_the_perfect_crystal": -2.89}]}, "0": {"guest": 1.35, "atom_that_it_replaces": 2.9, "nearest_neighbours": [{"element": "C", "count": 4, "mean_charge": -2.6, "in_the_perfect_crystal": -2.89}]}, "−1": {"guest": 1.34, "atom_that_it_replaces": 2.9, "nearest_neighbours": [{"element": "C", "count": 4, "mean_charge": -2.73, "in_the_perfect_crystal": -2.89}]}, "−2": {"guest": 1.34, "atom_that_it_replaces": 2.9, "nearest_neighbours": [{"element": "C", "count": 4, "mean_charge": -2.86, "in_the_perfect_crystal": -2.89}]}}}, "second_code": {"method": "Our DFT code repeated the stable states in r²SCAN as single points on VASP's structures and spins, with its own PAW files and its own energies of the elements. It then searched each for a lower electronic state, with the spin free and the atoms held. The structures, the band edges, any change in a larger supercell and any hydrogen-like estimate are taken from the first calculation, so those aren't checked.", "levels_above_valence_band": {"(+1/0)": {"VASP_eV": 0.77, "dft_eV": 0.75, "difference_as_percent_of_the_gap": -0.7}, "(0/−1)": {"VASP_eV": 1.28, "dft_eV": 1.26, "difference_as_percent_of_the_gap": -0.9}, "(−1/−2)": {"VASP_eV": 1.74, "dft_eV": 1.71, "difference_as_percent_of_the_gap": -0.7}}, "formation_energy_from_the_elements_in_mid_gap": {"VASP_eV": 5.56, "dft_eV": 5.48, "difference_as_percent": -1.5}, "search_by_charge": {"+1": "It found no state more than 0.05 eV lower.", "0": "It found no state more than 0.05 eV lower.", "−1": "It found no state more than 0.05 eV lower.", "−2": "It found no state more than 0.05 eV lower."}}, "g0w0": {"method": "Our DFT code ran G₀W₀ from r²SCAN, without spin–orbit coupling, on the host's own cell, with a k-mesh of 6×6×2, and on the defect's closed shells, with the supercell's 96 sites and one k-point. A closed shell's quasiparticle gives the level with the atoms held, and our own code corrects that for the cell's size, taking its charge as a point. VASP's energy of the relaxation that follows is added where an electron leaves, and subtracted where one arrives. A level that takes several electrons at once is the mean of its steps. These levels weren't converged in the cell's size or checked against measurements, and a d or f level can depend strongly on the functional from which G₀W₀ starts.", "host's_gap_eV": 3.47, "levels": {"(−1/−2)": {"r²SCAN's_level_as_percent_of_HSE06's_gap": 55, "G₀W₀'s_level_above_its_valence_band_eV": 1.73, "as_percent_of_its_gap": 50, "steps": [{"from_charge": -2, "to_charge": -1, "G₀W₀'s_level_with_the_atoms_held_eV": 1.49, "r²SCAN's_relaxation_energy_eV": 0.28, "change_in_a_larger_supercell_eV": -0.05}]}}}}, "HSE06": {"method": {"name": "HSE06 supercell at one k-point, with the atoms relaxed from where r²SCAN left them after a search in PBEsol, and from its own state with a further hole, and corrected for its size, with r²SCAN's changes of energy in a larger supercell of 184 atoms", "program": "Our DFT code, after the semilocal runs in VASP 6.6.1, with our own scripts for the search, the relaxations and the size correction", "known_error": "As it's run here, against 18 measured levels of s and p elements on a site (13 in Si or Ge), this method was 0.08 eV off on average, or 9% of the gap (36% at worst), and mostly too high, where guessing mid-gap is 32% off. That passed our mark. The tests of the method as it's run here weren't blind: the calculation, and our rules for which values count, were refined after results on those cases had been seen, though nothing was fitted to them."}, "values": {"host_band_gap_eV": 3.14, "stable_charges": [1, 0, -1, -2], "further_charges_may_be_stable": true, "transition_levels": [{"charges": "+1/0", "above_valence_band_eV": 0.57, "below_conduction_band_eV": 2.57}, {"charges": "0/-1", "above_valence_band_eV": 1.0, "below_conduction_band_eV": 2.14}, {"charges": "-1/-2", "above_valence_band_eV": 1.56, "below_conduction_band_eV": 1.58}], "capture_of_a_carrier": {"charge_before": -1, "captures": "electron", "zero_phonon_line_eV": 1.58, "relaxation_energy_eV": 0.46, "mean_phonon_energy_meV": 79, "huang_rhys_factor": 5.8, "classical_barrier_to_nonradiative_capture_eV": 0.68, "emission_peak_if_radiative_eV": 1.12, "emission_width_at_300_K_eV": 0.47}}}, "DD-RSH-CAM": {"method": {"name": "DD-RSH-CAM supercell at one k-point, with the atoms relaxed from where r²SCAN left them after a search in PBEsol, and from its own state with a further hole, and corrected for its size, with r²SCAN's changes of energy in a larger supercell of 184 atoms", "program": "Our DFT code, after the semilocal runs in VASP 6.6.1, with our own scripts for the search, the relaxations and the size correction", "known_error": "As it's run here, against 16 measured levels of s and p elements on a site (13 in Si or Ge), this method was 0.10 eV off on average, or 10% of the gap (42% at worst), and mostly too high, where guessing mid-gap is 31% off. That passed our mark. It gave no value for 2 more. The tests of the method as it's run here weren't blind: the calculation, and our rules for which values count, were refined after results on those cases had been seen, though nothing was fitted to them."}, "values": {"host_band_gap_eV": 3.34, "stable_charges": [1, 0, -1, -2], "further_charges_may_be_stable": true, "transition_levels": [{"charges": "+1/0", "above_valence_band_eV": 0.76, "below_conduction_band_eV": 2.58}, {"charges": "0/-1", "above_valence_band_eV": 1.18, "below_conduction_band_eV": 2.15}, {"charges": "-1/-2", "above_valence_band_eV": 1.74, "below_conduction_band_eV": 1.59}], "capture_of_a_carrier": {"charge_before": -2, "captures": "hole", "zero_phonon_line_eV": 1.74, "relaxation_energy_eV": 0.4, "mean_phonon_energy_meV": 65, "huang_rhys_factor": 6.2, "classical_barrier_to_nonradiative_capture_eV": 1.13, "emission_peak_if_radiative_eV": 1.34, "emission_width_at_300_K_eV": 0.41}}}}, "agreement": "The functionals r²SCAN, HSE06 and DD-RSH-CAM agree that this defect can turn positive (a donor level) or negative (an acceptor level), and that it is stable at a charge of +1, 0, −1 and −2. A level counts here however deep it is, and needn't dope the crystal. Further charges may be stable in HSE06 and DD-RSH-CAM. Of the levels that can be compared, (0/−1) differs most: r²SCAN, HSE06 and DD-RSH-CAM put it 41%, 32% and 35% of the way up their gaps, and differ by 9% of the gap. These results aren't independent: the hybrids start from r²SCAN's structures and spins, from each other's, or from their own with a further hole, and try no other charge, and r²SCAN takes HSE06's band edges.", "formation_energy_from_the_elements_in_mid_gap": {"about": "The guest comes from its element at 0 K, and any atom that it replaces returns to its own, so no compound limits their chemical potentials. The Fermi level is in the middle of HSE06's gap, and each method has its own lowest charge there. The elements have r²SCAN's structures and magnetic orders in each method, but for weak moments and moves worth under 0.05 eV, and any change that r²SCAN found in a larger supercell is added in each, unless the notes on HSE06 say otherwise. Unless it's noted otherwise, the r²SCAN and rev-vdW-DF2 values are VASP's, shifted by our DFT code's difference from it on single points in r²SCAN. The HSE06 value comes from the same code and supercells as its levels, with no dispersion forces. The rev-vdW-DF2 value comes from single points in VASP on r²SCAN's structures and spins, at each charge within 0.5 eV of the lowest in r²SCAN. HSE06's and rev-vdW-DF2's formation energies haven't been checked against measurements. The charge in mid-gap is −1 in r²SCAN, −2 in HSE06, −1 in rev-vdW-DF2.", "r²SCAN": {"program": "VASP, shifted towards our DFT code", "charge": -1, "energy_eV": 5.48}, "HSE06": {"program": "our DFT code", "charge": -2, "energy_eV": 5.77, "by_charge_with_fermi_level_at_valence_band_top_eV": {"+1": 5.79, "0": 6.35, "−1": 7.35, "−2": 8.91}}, "rev-vdW-DF2": {"program": "VASP, shifted towards our DFT code", "charge": -1, "energy_eV": 5.27}, "agreement": {"on_the_sign": "they agree", "spread_eV": 0.5, "spread_as_percent_of_the_mean_size": 9}}, "explaining_quantities": {"about": "These are for the first supercell, and the charges that came out stable, except those whose energy is only an estimate. Each functional relaxes from the last one's structure, and stops once it's predicted to gain under 8 meV more (16 in r²SCAN, after its first step), so distances may be a few hundredths of an Å off its own minimum, or still the last one's. One k-point can split bonds that should be equal, by as much as 6% for a soft centre in a narrow gap, and so a splitting of that size doesn't show a real distortion. A guest's move off its site may be false too. Orbitals are Kohn–Sham ones at the supercell's one k-point, which misses the band edges, and count from that functional's own valence-band top with no correction for the cell's charge, so they aren't transition levels. The nearest atoms needn't all be bonded.", "host_band_edges_on_r²SCAN's_structure_with_the_mean_potentials_aligned": {"r²SCAN": {"valence_band_top_eV": 0.0, "conduction_band_bottom_eV": 2.61}, "HSE06": {"valence_band_top_eV": -0.48, "conduction_band_bottom_eV": 2.66}}, "host_static_permittivity_in_r²SCAN_principal_values": [9.8, 9.8, 10.4], "r²SCAN": {"moments_and_shares": "within VASP's atomic spheres", "nearest_atoms_of_the_replaced_atom_Å": {"C": [1.88, 1.88, 1.88, 1.89]}, "by_charge": {"+1": {"nearest_atoms_Å": {"C": [2.25, 2.25, 2.25, 2.32]}, "guest_off_its_site_Å": 0.11, "largest_move_of_a_host_atom_Å": 0.41, "the_cell's_moment_μB": 3, "moment_on_the_guest_μB": 0.21, "highest_filled_orbital": {"eV": 0.1, "percent_on_the_guest": 9}, "lowest_empty_orbital": {"eV": 0.62, "percent_on_the_guest": 16}}, "0": {"nearest_atoms_Å": {"C": [2.23, 2.24, 2.25, 2.29]}, "guest_off_its_site_Å": 0.2, "largest_move_of_a_host_atom_Å": 0.43, "the_cell's_moment_μB": 2, "moment_on_the_guest_μB": 0.13, "highest_filled_orbital": {"eV": 0.42, "percent_on_the_guest": 15}, "lowest_empty_orbital": {"eV": 0.83, "percent_on_the_guest": 15}}, "-1": {"nearest_atoms_Å": {"C": [2.23, 2.23, 2.25, 2.28]}, "guest_off_its_site_Å": 0.17, "largest_move_of_a_host_atom_Å": 0.43, "the_cell's_moment_μB": 1, "moment_on_the_guest_μB": 0.06, "highest_filled_orbital": {"eV": 0.63, "percent_on_the_guest": 15}, "lowest_empty_orbital": {"eV": 0.92, "percent_on_the_guest": 14}}, "-2": {"nearest_atoms_Å": {"C": [2.23, 2.24, 2.24, 2.27]}, "guest_off_its_site_Å": 0.08, "largest_move_of_a_host_atom_Å": 0.38, "the_cell's_moment_μB": 0, "highest_filled_orbital": {"eV": 0.76, "percent_on_the_guest": 13}, "lowest_empty_orbital": {"eV": 3.07, "percent_on_the_guest": 1}}}}, "HSE06": {"moments_and_shares": "Hirshfeld's and Voronoi's, in our DFT code", "nearest_atoms_of_the_replaced_atom_Å": {"C": [1.88, 1.88, 1.88, 1.89]}, "by_charge": {"+2": {"is_settled": false, "nearest_atoms_Å": {"C": [2.26, 2.26, 2.26, 2.34]}, "guest_off_its_site_Å": 0.11, "largest_move_of_a_host_atom_Å": 0.41, "the_cell's_moment_μB": 2, "moment_on_the_guest_μB": 0.19, "highest_filled_orbital": {"eV": -0.28, "percent_on_the_guest": 0}, "lowest_empty_orbital": {"eV": 0.88, "percent_on_the_guest": 9}}, "+1": {"nearest_atoms_Å": {"C": [2.24, 2.24, 2.24, 2.32]}, "guest_off_its_site_Å": 0.12, "largest_move_of_a_host_atom_Å": 0.41, "the_cell's_moment_μB": 3, "moment_on_the_guest_μB": 0.29, "highest_filled_orbital": {"eV": 0.21, "percent_on_the_guest": 8}, "lowest_empty_orbital": {"eV": 1.06, "percent_on_the_guest": 9}}, "0": {"nearest_atoms_Å": {"C": [2.23, 2.23, 2.24, 2.29]}, "guest_off_its_site_Å": 0.21, "largest_move_of_a_host_atom_Å": 0.43, "the_cell's_moment_μB": 2, "moment_on_the_guest_μB": 0.18, "highest_filled_orbital": {"eV": 0.5, "percent_on_the_guest": 9}, "lowest_empty_orbital": {"eV": 1.3, "percent_on_the_guest": 8}}, "-1": {"nearest_atoms_Å": {"C": [2.23, 2.23, 2.23, 2.28]}, "guest_off_its_site_Å": 0.17, "largest_move_of_a_host_atom_Å": 0.49, "the_cell's_moment_μB": 1, "moment_on_the_guest_μB": 0.09, "highest_filled_orbital": {"eV": 0.52, "percent_on_the_guest": 7}, "lowest_empty_orbital": {"eV": 1.73, "percent_on_the_guest": 8}}, "-2": {"nearest_atoms_Å": {"C": [2.23, 2.23, 2.23, 2.26]}, "guest_off_its_site_Å": 0.08, "largest_move_of_a_host_atom_Å": 0.37, "the_cell's_moment_μB": 0, "highest_filled_orbital": {"eV": 0.7, "percent_on_the_guest": 7}, "lowest_empty_orbital": {"eV": 3.6, "percent_on_the_guest": 0}}}}, "DD-RSH-CAM": {"moments_and_shares": "Hirshfeld's and Voronoi's, in our DFT code", "nearest_atoms_of_the_replaced_atom_Å": {"C": [1.88, 1.88, 1.88, 1.89]}, "by_charge": {"+2": {"is_settled": false, "nearest_atoms_Å": {"C": [2.26, 2.26, 2.26, 2.34]}, "guest_off_its_site_Å": 0.11, "largest_move_of_a_host_atom_Å": 0.41, "the_cell's_moment_μB": 2, "moment_on_the_guest_μB": 0.19, "highest_filled_orbital": {"eV": -0.28, "percent_on_the_guest": 0}, "lowest_empty_orbital": {"eV": 1.17, "percent_on_the_guest": 9}}, "+1": {"nearest_atoms_Å": {"C": [2.24, 2.24, 2.24, 2.32]}, "guest_off_its_site_Å": 0.12, "largest_move_of_a_host_atom_Å": 0.41, "the_cell's_moment_μB": 3, "moment_on_the_guest_μB": 0.29, "highest_filled_orbital": {"eV": 0.22, "percent_on_the_guest": 8}, "lowest_empty_orbital": {"eV": 1.42, "percent_on_the_guest": 9}}, "0": {"nearest_atoms_Å": {"C": [2.23, 2.23, 2.24, 2.29]}, "guest_off_its_site_Å": 0.21, "largest_move_of_a_host_atom_Å": 0.43, "the_cell's_moment_μB": 2, "moment_on_the_guest_μB": 0.18, "highest_filled_orbital": {"eV": 0.53, "percent_on_the_guest": 9}, "lowest_empty_orbital": {"eV": 1.66, "percent_on_the_guest": 8}}, "-1": {"nearest_atoms_Å": {"C": [2.23, 2.23, 2.23, 2.28]}, "guest_off_its_site_Å": 0.17, "largest_move_of_a_host_atom_Å": 0.49, "the_cell's_moment_μB": 1, "moment_on_the_guest_μB": 0.09, "highest_filled_orbital": {"eV": 0.54, "percent_on_the_guest": 7}, "lowest_empty_orbital": {"eV": 2.05, "percent_on_the_guest": 8}}, "-2": {"nearest_atoms_Å": {"C": [2.23, 2.23, 2.23, 2.26]}, "guest_off_its_site_Å": 0.08, "largest_move_of_a_host_atom_Å": 0.37, "the_cell's_moment_μB": 0, "highest_filled_orbital": {"eV": 0.71, "percent_on_the_guest": 7}, "lowest_empty_orbital": {"eV": 3.81, "percent_on_the_guest": 0}}}}}, "structure": {"host": {"relaxed_in": "r²SCAN", "relaxed_by": "our DFT code", "cell": {"a": 3.078, "c": 10.077}, "sites": [["Si", "2a", 0, 0, 0], ["Si", "2b", "1/3", "2/3", 0.2501], ["C", "2a", 0, 0, 0.1874], ["C", "2b", "1/3", "2/3", 0.4381]], "starting_structure": "a calculated one from the Alexandria database"}, "defect_in_r²SCAN": {"supercell_vectors_Å": [[0.0, 0.0, 10.077], [9.233, 5.331, 0.0], [0.0, 10.662, 0.0]], "the_16_nearest_atoms_from_the_guest_by_charge_Å": {"+1": [["C", -1.88, 1.07, -0.63], ["C", -0.01, -2.16, -0.63], ["C", 1.87, 1.08, -0.64], ["C", -0.01, -0.01, 2.32], ["C", -0.01, 0.0, -2.95], ["Si", 1.59, 0.92, -2.46], ["Si", -0.01, -1.85, -2.45], ["Si", -1.61, 0.92, -2.45], ["Si", 3.15, -0.01, 0.12], ["Si", 1.56, 2.73, 0.12], ["Si", 1.57, -2.73, 0.12], ["Si", -1.58, 2.73, 0.12], ["Si", -3.16, -0.01, 0.12], ["Si", -1.59, -2.73, 0.12], ["Si", 1.56, -0.91, 2.67], ["Si", -0.01, 1.81, 2.67]], "0": [["C", -1.88, 1.08, -0.54], ["C", 0.0, -2.17, -0.54], ["C", 1.89, 1.09, -0.55], ["C", -0.01, 0.0, 2.29], ["C", -0.01, 0.0, -2.86], ["Si", -1.62, 0.93, -2.36], ["Si", -0.01, -1.86, -2.36], ["Si", 1.6, 0.92, -2.37], ["Si", 1.56, -2.73, 0.21], ["Si", -1.58, 2.72, 0.21], ["Si", 3.14, -0.01, 0.22], ["Si", 1.57, 2.73, 0.22], ["Si", -3.15, 0.0, 0.21], ["Si", -1.57, -2.73, 0.21], ["Si", 1.51, -0.88, 2.75], ["Si", -0.01, 1.75, 2.75]], "-1": [["C", -1.81, 1.14, -0.61], ["C", 0.09, -2.14, -0.61], ["C", 1.88, 1.08, -0.58], ["C", 0.08, 0.04, 2.28], ["C", 0.08, 0.04, -2.93], ["Si", -1.52, 0.97, -2.41], ["Si", 0.08, -1.81, -2.41], ["Si", 1.68, 0.96, -2.36], ["Si", -3.06, 0.05, 0.15], ["Si", -1.47, -2.69, 0.14], ["Si", -1.49, 2.76, 0.14], ["Si", 1.65, -2.68, 0.14], ["Si", -1.44, -0.84, 2.71], ["Si", 1.66, 2.71, 0.13], ["Si", 3.19, 0.07, 0.13], ["Si", 0.08, 1.8, 2.7]], "-2": [["C", 0.0, -2.13, -0.67], ["C", 1.85, 1.07, -0.67], ["C", -1.85, 1.07, -0.67], ["C", 0.0, 0.0, 2.27], ["C", 0.0, 0.0, -3.02], ["Si", 1.59, 0.92, -2.44], ["Si", -1.59, 0.92, -2.44], ["Si", 0.0, -1.84, -2.44], ["Si", 1.59, 2.68, 0.05], ["Si", -1.53, -2.72, 0.05], ["Si", -3.12, 0.03, 0.05], ["Si", 3.12, 0.03, 0.05], ["Si", -1.59, 2.68, 0.05], ["Si", 1.53, -2.72, 0.05], ["Si", 0.0, 1.76, 2.64], ["Si", 1.53, -0.88, 2.64]]}}}, "notes": {"on all the methods": ["Charges from +2 to −2 were calculated, in a supercell of 96 atoms whose images lie 10.1 Å apart. There, at one mean-value k-point, away from Γ, VASP relaxed 78 defect structures with PBEsol, and then, with r²SCAN, the best at each charge that the defect held. A relaxation stops, often at its first step in the second functional, once it is predicted to gain under 4 meV more in the first or 8 meV in the second (16 after its first step), and that gain is counted. One that runs out of steps may have up to 50 meV left. The size correction (after Kumagai and Oba) uses a static permittivity of 9.8 to 10.4 by axis. Of the structures in PBEsol, 36 began from random distortions on the reported site, at charges of +2, +1, 0, −1 and −2. Where PBEsol left other forms near the best there, the lowest few were relaxed in r²SCAN too. That stage found no clearly lower state that is counted. Each of two sites of Si had its own search through the charges. The numbers here are for the site Si1, on which the defect costs least in r²SCAN, to within 0.05 eV, at a charge of 0.", "The levels on the other site are only for information, and are from r²SCAN's energies in the first supercell, counted from HSE06's valence-band top. On Si2 it costs 0.35 eV more in mid-gap, and has (+1/0) at 0.91 eV; (0/−1) at 1.33 eV; (−1/−2) at 1.95 eV.", "Only the nearest neighbours are listed, so longer bonds may be left out.", "An element's sites are numbered in the order in which the structure lists them.", "Every value leaves out spin–orbit coupling, which in r²SCAN hardly changes the host's gap.", "The host was relaxed with its symmetry kept. On a coarser k-mesh that both codes took, VASP's gap with the supercell's PAW files differs from our DFT code's in HSE06 by +0.004 eV (+0.1%), and in DD-RSH-CAM by +0.027 eV (+0.8%).", "DD-RSH-CAM's share of exact exchange comes from the electronic permittivity in r²SCAN, and wasn't made self-consistent. Fitted to the screening in the random-phase approximation on r²SCAN's bands, its inverse range is 1.45 Å⁻¹.", "The search can still miss a lower structure. In 91 settled defects of a random sample, twelve further random starting structures at each charge that they held lowered the least energy at some Fermi level by over 0.1 eV in 11, in r²SCAN's first supercell. The median of those falls was 0.4 eV (17% of the gap), and the largest 1.9 eV. Counting unstable charges too, 27 of 424 states fell by over 0.1 eV. This record's values include no such further random structures.", "To scale any error here, 0.1 eV is 3.2% of this crystal's gap in HSE06. The tests and other runs of ours that the methods' notes cite mostly used earlier builds of the programs."], "on r²SCAN": ["Aligned by the mean electrostatic potential, HSE06's valence-band top lies 0.48 eV below r²SCAN's, and its conduction-band bottom 0.05 eV above r²SCAN's, whose gap is 2.61 eV with the supercell's settings. Unless it is said below, a deep level stays put while those edges move, so its depth changes by that edge's shift.", "With r²SCAN, VASP also relaxed the states that are stable or nearly so in a larger supercell, of 184 atoms whose images lie 13.0 Å apart, and corrected them likewise. That changed their energies by −0.07 eV at +1, −0.06 eV at 0, −0.11 eV at −1, −0.04 eV at −1 with the hole trapped and −0.16 eV at −2. The results include those changes, while the structures and the relaxation that follows a capture are the first cell's. Any other charge takes the change of the nearest one that was repeated without a trapped carrier. Counting from the valence-band top, the first cell alone gave (+1/0) at 0.76 eV; (0/−1) at 1.34 eV; (−1/−2) at 1.78 eV. A still larger cell might move the formation energy by up to as much again, either way.", "At a charge of −2, it has 4 C at 2.23 to 2.27 Å, where Si had 4 C at 1.88 Å. At a charge of −1, with one unpaired electron and 56% of the atoms' spin on two C, it has 4 C at 2.23 to 2.28 Å, where Si had 4 C at 1.88 Å. At a charge of 0, with two unpaired electrons and 67% of the atoms' spin on three C and one Ca, it has 4 C at 2.23 to 2.29 Å, where Si had 4 C at 1.88 Å. At a charge of +1, with three unpaired electrons and 68% of the atoms' spin on four C and one Ca, it has 4 C at 2.25 to 2.32 Å, where Si had 4 C at 1.88 Å.", "At a charge of −2 the defect can capture a hole from the valence-band top, which frees 1.74 eV. The atoms then move, by 1.0 amu^½ Å in mass-weighted distance, and give 0.28 eV to phonons, so the emission peaks at 1.45 eV. Of that relaxation, 0.10 eV is the correction for the cell's size, mostly for the ions' polarisation beyond it. The motion and its forces are only those within the cell. By the forces that set off that motion, the phonons' mean energy is 66 meV, and so the Huang–Rhys factor is 4.3. That makes the band 0.32 eV wide at half its height in the cold, and 0.35 eV at 300 K. The two states' parabolas cross 1.9 eV up, which is the classical barrier to capture without light. Any error in HSE06's gap passes into these energies. Stiff modes rule the phonons' mean energy, so the Huang–Rhys factor is a lower bound. In our tests of an earlier version of this method in GaN, emission peaks were 0.15 to 0.9 eV too low, or 4 to 26% of its gap.", "These numbers aren't settled, and are only for information. With the Fermi level at the valence-band top, the formation energy came out at 5.38 eV at a charge of +2.", "The supercell's shape and volume were held, and the strain around this Ca reaches its images, so the formation energies may be too high or too low.", "HSE06 often makes so wide a gap too narrow, by a few tenths of an eV or, in the widest, by over 2 eV, so levels may lie further from one edge or both than is given, and one just inside the true gap may be missed. The edges' error also passes into the formation energies of charged states, and of those with a shallow or localised carrier.", "The chemical potentials rest on energies at 0 K in r²SCAN, by our DFT code, of the elements, the host and any competing phases, each relaxed within its symmetry and searched for lower magnetic states in small cells. Those phases were picked from lists of known and predicted crystals by earlier calculations and learned potentials' estimates, so one may have been missed. Unmeasured cells that seem to be only the host with a little of the guest weren't counted.", "The potentials depend on a compound of which our lists have no measured structure. If it isn't really so stable, the defect would usually cost less."], "on HSE06": ["Our DFT code then relaxed the perfect cell and seven of the defect's structures in HSE06, on the same lattice. The perfect cell's atoms hardly moved. The valence-band top and the gap of 3.14 eV are HSE06's by our DFT code for the crystal's own cell, whose atoms were relaxed likewise, but on a k-mesh and with its symmetry kept. That hardly changed the gap.", "A charge of +2 isn't counted, since its last carriers may belong to the host, and stay near the defect only in so small a cell. But it may be a real state of the defect.", "At each structure's end our DFT code searched for a lower electronic state, with the net spin free. The atoms were held in that search, so it can miss a state that is lower only once they have moved. For the states that count it found none more than 0.03 eV lower.", "At a charge of 0 the defect was also relaxed from this hybrid's state at a charge of −1, with a further hole put on another C nearby, which gave no clearly lower state with that hole trapped.", "With r²SCAN, VASP also relaxed the states that are stable or nearly so in a larger supercell, of 184 atoms whose images lie 13.0 Å apart, and corrected them likewise. That changed their energies by −0.07 eV at +1, −0.06 eV at 0, −0.11 eV at −1 and −0.16 eV at −2. HSE06 wasn't run in that cell, and its energies at those charges are given the same changes. Any other charge takes the change of the nearest one that was repeated without a trapped carrier. Where its own hole is spread and not trapped, that state takes the change of the one without it.", "As the Fermi level rises through the gap, the defect's charge seems to go from +2 to +1, then 0, then −1, then −2. (+2/+1) isn't settled, and came out 0.01 eV above the valence-band top and 3.13 eV below the conduction-band bottom. (+1/0) lies 0.57 eV above the valence-band top and 2.57 eV below the conduction-band bottom. (0/−1) lies 1.00 eV above the valence-band top and 2.14 eV below the conduction-band bottom. (−1/−2) lies 1.56 eV above the valence-band top and 1.58 eV below the conduction-band bottom.", "Counting from the valence-band top, the study from r²SCAN's energies, in the same gap, has (+1/0) at 0.77 eV; (0/−1) at 1.28 eV; (−1/−2) at 1.74 eV.", "At a charge of −2, it has 4 C at 2.23 to 2.26 Å, where Si had 4 C at 1.88 Å. At a charge of −1, with one unpaired electron and 50% of the atoms' spin on one C, it has 4 C at 2.23 to 2.28 Å, where Si had 4 C at 1.88 Å. At a charge of 0, with two unpaired electrons and 62% of the atoms' spin on three C and one Ca, it has 4 C at 2.23 to 2.29 Å, where Si had 4 C at 1.88 Å. At a charge of +1, with three unpaired electrons and 63% of the atoms' spin on four C and one Ca, it has 4 C at 2.24 to 2.32 Å, where Si had 4 C at 1.88 Å. At a charge of +2, with two unpaired electrons and 58% of the atoms' spin on four C, it has 4 C at 2.26 to 2.34 Å, where Si had 4 C at 1.88 Å.", "The defect's own relaxation in HSE06 gained 0.00 eV at +2, 0.01 eV at +1, 0.01 eV at 0, 0.02 eV at −1 and 0.00 eV at −2.", "At a charge of −1 the defect can capture an electron from the conduction-band bottom, which frees 1.58 eV. The atoms then move, by 1.2 amu^½ Å in mass-weighted distance, and give 0.46 eV to phonons, so the emission peaks at 1.12 eV. Of that relaxation, 0.09 eV is the correction for the cell's size, mostly for the ions' polarisation beyond it. The motion and its forces are only those within the cell. By the forces that set off that motion, the phonons' mean energy is 79 meV, and so the Huang–Rhys factor is 5.8. That makes the band 0.45 eV wide at half its height in the cold, and 0.47 eV at 300 K. The two states' parabolas cross 0.68 eV up, which is the classical barrier to capture without light. Any error in HSE06's gap passes into these energies. Stiff modes rule the phonons' mean energy, so the Huang–Rhys factor is a lower bound. This hybrid's light, as it's calculated here, wasn't checked against measurement.", "That near the valence-band top, and at so high a charge, (+2/+1) may not lie in the gap at all, given the error of the correction for the cell's size.", "HSE06 often makes so wide a gap too narrow, by a few tenths of an eV or, in the widest, by over 2 eV, so levels may lie further from one edge or both than is given, and one just inside the true gap may be missed.", "The search can miss holes that are trapped on separate anions, and the hybrid was given a further start for them only where its notes say so, on one choice of atoms. So a state with several holes may lie lower than any here, by some tenths of an eV or more, which would move or add levels on the valence band's side.", "A further hole began with its spin parallel to the others. "], "on DD-RSH-CAM": ["Our DFT code then relaxed the perfect cell and seven of the defect's structures in DD-RSH-CAM, on the same lattice. The perfect cell's atoms hardly moved. The valence-band top and the gap of 3.34 eV are DD-RSH-CAM's by our DFT code for the crystal's own cell, whose atoms were relaxed likewise, but on a k-mesh and with its symmetry kept. That hardly changed the gap. DD-RSH-CAM's share of exact exchange falls from 100% at short range to 15% at long range, which is the inverse of the crystal's electronic permittivity, and is half way between at 0.3 Å.", "A charge of +2 isn't counted, since its last carriers may belong to the host, and stay near the defect only in so small a cell. But it may be a real state of the defect.", "At each structure's end our DFT code searched for a lower electronic state, with the net spin free. The atoms were held in that search, so it can miss a state that is lower only once they have moved. For the states that count it found none more than 0.03 eV lower.", "At a charge of 0 the defect was also relaxed from this hybrid's state at a charge of −1, with a further hole put on another C nearby, which gave no clearly lower state with that hole trapped.", "With r²SCAN, VASP also relaxed the states that are stable or nearly so in a larger supercell, of 184 atoms whose images lie 13.0 Å apart, and corrected them likewise. That changed their energies by −0.07 eV at +1, −0.06 eV at 0, −0.11 eV at −1 and −0.16 eV at −2. DD-RSH-CAM wasn't run in that cell, and its energies at those charges are given the same changes. Any other charge takes the change of the nearest one that was repeated without a trapped carrier. Where its own hole is spread and not trapped, that state takes the change of the one without it.", "As the Fermi level rises through the gap, the defect's charge seems to go from +2 to +1, then 0, then −1, then −2. (+2/+1) isn't settled, and came out 0.15 eV above the valence-band top and 3.19 eV below the conduction-band bottom. (+1/0) lies 0.76 eV above the valence-band top and 2.58 eV below the conduction-band bottom. (0/−1) lies 1.18 eV above the valence-band top and 2.15 eV below the conduction-band bottom. (−1/−2) lies 1.74 eV above the valence-band top and 1.59 eV below the conduction-band bottom.", "Counting from the valence-band top, the study from r²SCAN's energies, in HSE06's gap of 3.1 eV, has (+1/0) at 0.77 eV; (0/−1) at 1.28 eV; (−1/−2) at 1.74 eV. That puts (+1/0) 2.37 eV, (0/−1) 1.86 eV and (−1/−2) 1.40 eV below HSE06's conduction-band bottom.", "At a charge of −2, it has 4 C at 2.23 to 2.26 Å, where Si had 4 C at 1.88 Å. At a charge of −1, with one unpaired electron and 50% of the atoms' spin on one C, it has 4 C at 2.23 to 2.28 Å, where Si had 4 C at 1.88 Å. At a charge of 0, with two unpaired electrons and 63% of the atoms' spin on three C and one Ca, it has 4 C at 2.23 to 2.29 Å, where Si had 4 C at 1.88 Å. At a charge of +1, with three unpaired electrons and 63% of the atoms' spin on four C and one Ca, it has 4 C at 2.24 to 2.32 Å, where Si had 4 C at 1.88 Å. At a charge of +2, with two unpaired electrons and 58% of the atoms' spin on four C, it has 4 C at 2.26 to 2.34 Å, where Si had 4 C at 1.88 Å.", "The defect's own relaxation in DD-RSH-CAM gained 0.00 eV at +2, 0.01 eV at +1, 0.00 eV at 0, 0.02 eV at −1 and 0.00 eV at −2.", "At a charge of −2 the defect can capture a hole from the valence-band top, which frees 1.74 eV. The atoms then move, by 1.2 amu^½ Å in mass-weighted distance, and give 0.40 eV to phonons, so the emission peaks at 1.34 eV. Of that relaxation, 0.10 eV is the correction for the cell's size, mostly for the ions' polarisation beyond it. The motion and its forces are only those within the cell. By the forces that set off that motion, the phonons' mean energy is 65 meV, and so the Huang–Rhys factor is 6.2. That makes the band 0.38 eV wide at half its height in the cold, and 0.41 eV at 300 K. The two states' parabolas cross 1.1 eV up, which is the classical barrier to capture without light. Any error in DD-RSH-CAM's gap passes into these energies. Stiff modes rule the phonons' mean energy, so the Huang–Rhys factor is a lower bound. This hybrid's light, as it's calculated here, wasn't checked against measurement.", "That near the valence-band top, and at so high a charge, (+2/+1) may not lie in the gap at all, given the error of the correction for the cell's size.", "The search can miss holes that are trapped on separate anions, and the hybrid was given a further start for them only where its notes say so, on one choice of atoms. So a state with several holes may lie lower than any here, by some tenths of an eV or more, which would move or add levels on the valence band's side.", "A further hole began with its spin parallel to the others. "]}, "run_times": ["HSE06 single point, with a search for lower states, in our DFT code (96 atoms): 147 s on 8 vCPUs (AMD EPYC).", "HSE06 relaxation, with a search for lower states, in our DFT code, 2 runs (96 atoms): 65 to 616 s each on 8 vCPUs (AMD EPYC).", "HSE06 band edges of the host in our DFT code, 2 runs (8 atoms): 6 to 9 s each on 16 vCPUs (AMD EPYC).", "HSE06 relaxation of the host's own cell in our DFT code (8 atoms): 11 s on 8 vCPUs (AMD EPYC).", "HSE06 relaxation, with a search for lower states, in our DFT code, 6 runs (96 atoms): 13 to 26 s each on one H200.", "DD-RSH-CAM single point, with a search for lower states, in our DFT code (96 atoms): 237 s on 8 vCPUs (AMD EPYC).", "DD-RSH-CAM relaxation, with a search for lower states, in our DFT code, 2 runs (96 atoms): 75 to 1,005 s each on 8 vCPUs (AMD EPYC).", "DD-RSH-CAM band edges of the host in our DFT code, 2 runs (8 atoms): 7 to 9 s each on 16 vCPUs (AMD EPYC).", "DD-RSH-CAM relaxation of the host's own cell in our DFT code (8 atoms): 19 s on 8 vCPUs (AMD EPYC).", "DD-RSH-CAM relaxation, with a search for lower states, in our DFT code, 6 runs (96 atoms): 17 to 44 s each on one H200.", "HSE06 single point, with a search for lower states, in our DFT code (96 atoms): 8 s on one H200.", "DD-RSH-CAM single point, with a search for lower states, in our DFT code (96 atoms): 22 s on one H200.", "HSE06 single point of a reference in our DFT code, 2 runs (1 to 2 atoms): 7 to 19 s each on 8 vCPUs (AMD EPYC, Intel Xeon).", "r²SCAN single point, with a search for lower states, in our DFT code, 5 runs (96 atoms): 29 to 147 s each on 8 vCPUs (AMD EPYC, Intel Xeon).", "r²SCAN single point of a reference in our DFT code, 2 runs (1 to 2 atoms): 2 to 5 s each on 8 vCPUs (AMD EPYC, Intel Xeon).", "G₀W₀ of the host in our DFT code (8 atoms): 7 s on 16 vCPUs (AMD EPYC).", "G₀W₀ of a doped supercell in our DFT code (96 atoms): 59 s on 16 vCPUs (Intel Xeon)."]}